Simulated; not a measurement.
{"formula": "NaGeO(AsO4)", "space_group": "C2/c", "property": "refractive index and optical absorption", "method": {"name": "r²SCAN by independent particles, moved to HSE06's gap, without excitons, local fields, phonons or spin–orbit coupling", "program": "dft", "known_error": "In our tests on 54 crystals with direct gaps over 1.2 eV, it missed the refractive index measured below the gap by 3% on average, while Abbe numbers were about a quarter too high, and absorption near the edge was often only half the measured."}, "notes": ["The remaining notes are on the crystal's structure and ground state.", "The gap in r²SCAN is typically 20 to 30% too narrow, by our tests."], "values": {"refractive_index_at_long_wavelengths": 1.79, "electronic_permittivity": 3.2, "refractive_index_at_589_nm": 1.81, "refractive_index_at_589_nm_by_polarisation": {"along a": 1.79, "along b": 1.82, "perpendicular to the ab plane": 1.84}, "birefringence_at_long_wavelengths": 0.048, "birefringence_at_589_nm": 0.051, "abbe_number": 45, "onset_of_direct_absorption_at_1_per_μm_eV": 4.71, "onset_above_band_gap_eV": 0.36, "onset_of_direct_absorption_at_10_per_μm_eV": 5.72, "direct_absorption_at_589_nm_per_μm": 0, "efficiency_of_an_ideal_solar_cell_0.5_μm_thick_by_direct_absorption_percent": 0.0}, "structure": {"cell": {"a": 6.572, "b": 8.673, "c": 6.771, "beta": 113.42}, "sites": [["Na", "4e", 0, 0.3285, 0.25], ["Ge", "4a", 0, 0, 0], ["As", "4e", 0, 0.6847, 0.25], ["O", "4e", 0, 0.0683, 0.25], ["O", "8f", 0.1076, 0.2045, 0.6095], ["O", "8f", 0.191, 0.4335, 0.9259]], "relaxed_in": "r²SCAN", "starting_structure": "a calculated one from the Alexandria database"}, "ground_state": {"method": "r²SCAN", "program": "dft", "energy_above_hull_meV_per_atom": 0, "magnetic_order": "none"}, "notes_on_the_results": {"notes": ["Every transition is moved up by 1.21 eV, which makes the least direct gap 4.39 eV, as in HSE06. The band gap in HSE06 is 4.35 eV, and without phonons nothing is absorbed between the two.", "The transition across r²SCAN's least direct gap, at Γ, is forbidden or nearly so: its Kane energy 2|p|²/m is under 0.01 eV. The first transition at that point whose mean Kane energy is 1 eV or more lies 0.29 eV higher.", "Direct absorption that is under 1 per μm, but can still matter in a thick piece, begins at the least direct gap of 4.39 eV.", "Some polarisation reaches 1 per μm at 4.67 eV, and at 5.41 eV all of them do, a spread of 0.74 eV. The first polarisation lies at 44° from a and the last at 16° from c, 86° apart.", "The onsets share the error of HSE06's gap. In our tests on crystals other than halides to which it gave 4 to 6 eV, HSE06 missed 14 measured band gaps by 0.4 eV on average, nearly always too narrow, and 28 edges of absorption by as much, either way."]}, "run_times": {"this_property": ["HSE06 single point with band energies (16 atoms, 30 k-points, bands at 5 k-points): 11 s on 16 vCPUs (AMD EPYC).", "r²SCAN single point with independent-particle optics (16 atoms, 100 k-points, 110 bands, k·p interpolation between the k-points): 54 s on 4 vCPUs (Intel Xeon).", "r²SCAN single point with independent-particle optics (16 atoms, 100 k-points, 1 k-point for the optics, 24 empty bands): 23 s on 4 vCPUs (Intel Xeon).", "Together these used 8.1 vCPU-minutes."]}}